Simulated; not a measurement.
{"formula": "Tl2MnTe2", "space_group": "Ibam", "property": "effective masses", "method": {"name": "r²SCAN+rVV10 without spin–orbit coupling or phonons, as the bare bands' conductivity masses, averaged over each edge's carriers at 300 K", "program": "The DFT code and BoltzTraP2 26.3.1", "known_error": "We have no test on magnets, whose masses depend strongly on the functional."}, "notes": ["A carrier's mass is the harmonic mean over directions.", "The distance to the next band is the least at one k-point, among the states within 0.1 eV of the edge.", "The masses are averaged over magnetic domains.", "Spin–orbit coupling on its heavy atoms can change the masses markedly.", "The moments are held in their order, which a real crystal may have lost at 300 K. Another order, even of nearly the same energy, can halve or double a heavy mass.", "The remaining notes are on the crystal's structure and ground state.", "Without a U, the gap in r²SCAN+rVV10 of a compound with moments on an open d shell can be several times too narrow.", "With spin–orbit coupling a gap in r²SCAN+rVV10 is usually too narrow, so it needn't be nearer the real one than the gap without.", "r²SCAN+rVV10 can choose the wrong magnetic order, or give one to a crystal that really has none."], "caution": "The crystal's structure or ground state is in some doubt; see the notes after the results.", "structure": {"cell": {"a": 7.155, "b": 13.811, "c": 6.72}, "sites": [["Tl", "8j", 0.1741, 0.3588, 0], ["Mn", "4a", 0, 0, 0.25], ["Te", "8j", 0.2056, 0.1133, 0]], "relaxed_in": "r²SCAN+rVV10", "starting_structure": "a calculated one, made by putting other elements into a structure from the Materials Project or the Crystallography Open Database and relaxing it with the learned potential PET-OMat"}, "values": {"electron_mass_mₑ": 0.71, "electron_masses_by_direction_mₑ": {"along a": 0.43, "along c": 0.97, "along b": 1.2}, "electron_density_of_states_mass_mₑ": 1.2, "effective_density_of_conduction_states_at_300_K_per_cm3": 3.3e+19, "distance_to_the_next_conduction_band_of_its_spin_eV": 0.03, "hole_mass_mₑ": 0.85, "hole_masses_by_direction_mₑ": {"along c": 0.59, "along a": 0.74, "along b": 2.1}, "hole_density_of_states_mass_mₑ": 1.5, "effective_density_of_valence_states_at_300_K_per_cm3": 4.7e+19, "distance_to_the_next_valence_band_of_its_spin_eV": 0.05}, "ground_state": {"method": "r²SCAN+rVV10", "program": "dft", "energy_above_hull_meV_per_atom": 15, "magnetic_order": "antiferromagnetic"}, "notes_on_the_results": {"notes": ["The magnetic cell is twice as large as the crystal's primitive cell. That folds the bands, so the next band can be the same one, brought from another wavevector.", "The remaining notes are on the crystal's structure and ground state.", "In its magnetic order, a distortion strains the crystal by up to 1.2% and shifts atoms by up to 0.04 Å, which is averaged out in the structure that is given.", "The ground state's band edges weren't searched for again with spin–orbit coupling, so its gap with that may be too wide."]}, "run_times": {"this_property": ["r²SCAN+rVV10 single point with band energies, 7 runs (20 atoms, 64 k-points, spin-polarised): from 18 s (bands at 1 k-point) to 4.8 min (bands at 320 k-points) on 16 vCPUs (Intel Xeon), summing to 21 min.", "BoltzTraP2, band interpolation and Boltzmann transport (20 atoms, 16 bands, 686 irreducible k-points): 29 s on 4 vCPUs (AMD EPYC).", "Together these used 5.6 vCPU-hours."]}}